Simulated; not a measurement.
{"formula": "Rb2AgH3", "space_group": "Fmmm", "property": "electric field gradients and quadrupole couplings", "method": {"name": "r²SCAN+rVV10", "program": "dft", "known_error": "In our tests on 74 crystals, 83 quadrupole couplings of various elements lay typically 10% from the measured ones, and within 25% four times in five, though small ones can be far off."}, "notes": ["The gradients are for atoms at rest. Vzz is the tensor's principal value of largest size. A coupling is the size of eQVzz/h, for the isotope's tabulated quadrupole moment Q (Stone, IAEA, INDC(NDS)-0833, 2021). A site's number counts its element's sites in the structure's order.", "Our tests had no ²H.", "The remaining notes are on the crystal's structure and ground state.", "The gap in r²SCAN+rVV10 is typically 20 to 30% too narrow, by our tests."], "values": {"sites": {"Rb1": {"Vzz_1e21_V_per_m2": 4.72, "asymmetry": 0.31, "Vzz_axis": "along c", "isotope": "87Rb", "quadrupole_coupling_size_MHz": 15.2, "highest_NQR_line_MHz": 7.74}, "Rb2": {"Vzz_1e21_V_per_m2": 5.87, "asymmetry": 0.48, "Vzz_axis": "along b", "isotope": "87Rb", "quadrupole_coupling_size_MHz": 18.9, "highest_NQR_line_MHz": 9.83}, "Ag": {"Vzz_1e21_V_per_m2": 34.0, "asymmetry": 0.17}, "H1": {"Vzz_1e21_V_per_m2": 0.75, "asymmetry": 0.23, "isotope": "2H", "quadrupole_coupling_size_MHz": 0.052, "highest_NQR_line_MHz": 0.042}, "H2": {"Vzz_1e21_V_per_m2": 0.42, "asymmetry": 0.08, "isotope": "2H", "quadrupole_coupling_size_MHz": 0.029, "highest_NQR_line_MHz": 0.022}}}, "structure": {"cell": {"a": 7.921, "b": 11.763, "c": 13.28}, "sites": [["Rb", "8f", 0.25, 0.25, 0.25], ["Rb", "8g", 0.2368, 0, 0], ["Ag", "8i", 0, 0, 0.2214], ["H", "8i", 0, 0, 0.3517], ["H", "16m", 0, 0.1226, 0.1383]], "relaxed_in": "r²SCAN+rVV10", "starting_structure": "a calculated one from the Alexandria database"}, "ground_state": {"method": "r²SCAN+rVV10", "program": "dft", "energy_above_hull_meV_per_atom": 57, "magnetic_order": "none"}, "run_times": {"this_property": ["r²SCAN+rVV10 single point with electric field gradients (12 atoms, 189 k-points): 7 s on 16 vCPUs (Intel Xeon)."]}}